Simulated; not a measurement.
{"formula": "ZnZrNb2O8", "space_group": "P2", "property": "point defect", "of": {"defect": "Nb vacancy", "site": ["Nb", "1d", 0.5, 0.8899, 0.5]}, "method": {"name": "DD-RSH-CAM supercell at one k-point, with the atoms held where r²SCAN left them after a search in PBEsol, and corrected for its size", "program": "VASP 6.6.1, with our DFT code for the band gap and the permittivities, and pydefect 0.10.1 for the correction"}, "notes": ["Each charge's spin was chosen at a k-point that splits degenerate levels, and in PBEsol unless another came close there, so a higher one may be the true one. Only the nearest neighbours are listed, so longer bonds may be left out.", "The remaining notes are on the crystal's structure and ground state.", "In a wide-gap oxide of Ti, V, Nb, Ta, Mo or W, the gap in r²SCAN is typically 0 to 15% below the measured edge of absorption, by our tests."], "caution": "Some of these results are doubtful; see the notes after them.", "structure": {"cell": {"a": 4.822, "b": 5.733, "c": 5.06, "beta": 91.12}, "sites": [["Zn", "1a", 0, 0, 0], ["Zr", "1b", 0, 0.3766, 0.5], ["Nb", "1c", 0.5, 0.5244, 0], ["Nb", "1d", 0.5, 0.8899, 0.5], ["O", "2e", 0.233, 0.0843, 0.3406], ["O", "2e", 0.2424, 0.3191, 0.838], ["O", "2e", 0.2771, 0.5901, 0.3168], ["O", "2e", 0.285, 0.8039, 0.8114]], "relaxed_in": "r²SCAN", "starting_structure": "a calculated one from the Materials Project"}, "values": {"host_band_gap_eV": 5.82, "stable_charges": null, "transition_levels": [{"charges": "+3/+2", "above_valence_band_eV": 1.28, "below_conduction_band_eV": 4.54}, {"charges": "+2/0", "above_valence_band_eV": null, "below_conduction_band_eV": null}, {"charges": "0/-1", "above_valence_band_eV": 2.4, "below_conduction_band_eV": 3.42}, {"charges": "-1/-5", "above_valence_band_eV": 3.02, "below_conduction_band_eV": 2.8}]}, "ground_state": {"method": "r²SCAN", "program": "our DFT code", "energy_above_hull_meV_per_atom": 17, "magnetic_order": "none"}, "notes_on_the_results": {"notes": ["Charges from +3 to −5 were calculated, in a supercell of 96 atoms whose images lie 11.2 Å apart. There, at one mean-value k-point, away from Γ, VASP relaxed 89 defect structures with PBEsol, and then, with r²SCAN, the best at each charge that the defect held. A relaxation stops, often at its first step in the second functional, once it is predicted to gain under 4 meV more in the first or 8 meV in the second, and that gain is counted. One that runs out of steps may have up to 50 meV left. The size correction (after Kumagai and Oba) uses a static permittivity of 22 to 45 by axis. Of two sites it is on the one that is lowest at a charge of −5, by 0.43 eV in PBEsol. Its other charges were started only there, and on another site its levels may differ.", "VASP then ran DD-RSH-CAM on ten of the defect's structures and on the perfect cell, with the atoms held. Those are the states that were stable in r²SCAN or might become so, and the hybrid hasn't tested any other charge. The valence-band top is the perfect cell's highest level, moved by r²SCAN's step from its k-point to the true top, and the gap of 5.8 eV is DD-RSH-CAM's by our DFT code. DD-RSH-CAM's share of exact exchange falls from 100% at short range to 20% at long range, which is the inverse of the crystal's electronic permittivity, and is half way between at 0.3 Å. Where a band edge is made of d levels whose shell isn't full, DD-RSH-CAM's gap can be far too wide: by 1 to 3 eV in the monoxides from MnO to NiO (Liu et al., 2020, J. Phys.: Condens. Matter 32, 015502). In our tests it is 0.7 eV too wide in TiO₂, whose shell is empty, and in LiCoO₂, whose cobalt has no moment, it is 6.5 eV where HSE06 gives 4.2.", "At a charge of +1 it was run only without spin, between two states that have spin. So a lower state there may have been missed, and the level that skips it isn't settled.", "As the Fermi level rises through the gap, the defect's charge seems to go from +3 to +2, then 0, then −1, then −5. (+3/+2) lies 1.28 eV above the valence-band top and 4.54 eV below the conduction-band bottom. (+2/0) isn't settled, and came out 1.76 eV above the valence-band top and 4.06 eV below the conduction-band bottom. It takes more than one electron at once (negative U), and there the charge +1 lies 0.83 eV higher. (0/−1) lies 2.40 eV above the valence-band top and 3.42 eV below the conduction-band bottom. (−1/−5) lies 3.02 eV above the valence-band top and 2.80 eV below the conduction-band bottom. It takes more than one electron at once (negative U), and there the charge −2 lies 0.29 eV higher, −3 lies 0.58 eV higher and −4 lies 0.02 eV higher.", "Counting from the valence-band top, the study from r²SCAN's energies, in HSE06's gap of 4.9 eV, has (+3/+2) at 0.89 eV; (+2/+1) at 1.07 eV; (+1/0) at 1.07 eV; (0/−1) at 1.84 eV; (−1/−5) at 2.25 eV. That puts (+3/+2) 3.97 eV, (+2/+1) 3.79 eV, (+1/0) 3.79 eV, (0/−1) 3.01 eV and (−1/−5) 2.60 eV below HSE06's conduction-band bottom.", "At a charge of −5, its 6 nearest O (at first 1.87 to 2.22 Å away) move by 0.1 to 0.5 Å outwards. At a charge of −1, with two unpaired electrons and 94% of the atoms' spin on two O, one O atom nearby moves 1.9 Å, into the empty site, and then has 1 O at 1.23 Å. At a charge of 0, with one unpaired electron and 95% of the atoms' spin on three O, one O atom nearby moves 2.0 Å, into the empty site, and then has 2 O at 1.34 to 1.38 Å. At a charge of +2, with one unpaired electron and 60% of the atoms' spin on two O, one O atom nearby moves 2.3 Å, into the empty site, and then has 2 O at 1.34 Å. At a charge of +3, one O atom nearby moves 2.7 Å, into the empty site, and then has 2 O at 1.40 to 1.46 Å, while one other O atom moves 2.0 Å, and 5 atoms have between them formed 3 O–O bonds of 1.29 to 1.46 Å.", "At a charge of +3, DD-RSH-CAM leaves a force of 3.1 eV/Å, net of any in the perfect cell, on an atom, so that state might gain up to some tenths of an eV by relaxing.", "At a charge of −3 or above, the vacancy's holes can bond the anions around it in many ways. So further starting structures brought those anions together, or moved one towards the empty site. The most promising new structures, if any, were also relaxed in r²SCAN, and count where it finds them clearly lower. A still lower one isn't ruled out. At a charge of −5 the correction for the cell's size is 2.2 eV. It takes the charge as a point, and hasn't been tested here at so high a charge, so what rests on that state is less sure than usual.", "The study in r²SCAN has these doubts, which the hybrid hasn't tested. With the Fermi level at the conduction-band bottom, Zr on Nb's site and a distant vacancy of Zr together cost 1.4 eV less, so there this vacancy may turn into such a pair."], "on_the_method": {"known_error": "This sort of defect wasn't checked systematically, but donors' levels deeper than 0.1 eV were 0.4 eV from measured ones on average, and anion vacancies' 0.2 eV."}}, "run_times": {"this_property": ["Our DFT code, r²SCAN DFPT permittivity and Born charges with their ground state (12 atoms, 72 k-points, further k-points of its own for the field's response): 11 s on 16 vCPUs (AMD EPYC).", "Our DFT code, RPA@r²SCAN dielectric matrix at one q-point with its ground state (12 atoms, 4 k-points, 1,255 empty bands, 150 eV screening cutoff): 21 s on 16 vCPUs (Intel Xeon).", "Our DFT code, DD-RSH-CAM single point (12 atoms, 40 k-points): 46 s on 16 vCPUs (Intel Xeon).", "Our DFT code, DD-RSH-CAM's screened stand-in single point with band energies (12 atoms, 40 k-points, bands at 6 k-points): 72 s on 16 vCPUs (Intel Xeon).", "Our DFT code, r²SCAN single point (12 atoms, 72 k-points): 16 s on 4 vCPUs (Intel Xeon Platinum 8259CL).", "Our DFT code, HSE06 single point with band energies (12 atoms, 40 k-points, bands at 6 k-points): 50 s on 16 vCPUs (AMD EPYC).", "Our DFT code, r²SCAN single point with band energies (12 atoms, 144 k-points, bands at 4 k-points): 14 s on 4 vCPUs (AMD EPYC).", "Our DFT code, r²SCAN DFPT Γ-point phonons, permittivity and Born charges with their ground state (12 atoms, 72 k-points, further k-points of its own for the field's response): 29 s on 16 vCPUs (AMD EPYC).", "pydefect, finite-size charge corrections, 119 runs: 1 to 3 s each on 4 vCPUs, summing to 4.3 min.", "Its runs, timed or not, include those on the perfect crystal, and the semilocal search for the defect's structures."]}}